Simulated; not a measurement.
{"formula": "C13H14O5", "space_group": "P2_1", "property": "band gap under pressure", "method": {"name": "r²SCAN+rVV10, from cells of slightly less and more volume with the shape and atoms relaxed, at 0 K", "program": "dft", "known_error": "In our tests of r²SCAN on nine mostly stiff crystals without moments, the gap's dE/d ln V was on average 1.0 eV from the measured one and its dE/dP 7 meV per GPa, though a soft crystal's error per GPa can be many times that."}, "notes": ["Its molecules, chains or layers are only weakly bound to one another, so the modulus, and any slope per GPa, is rough.", "The remaining notes are on the crystal's structure and ground state.", "In a crystal of molecules, the gap in r²SCAN+rVV10 was typically 35 to 45% narrower than by G₀W₀ in our tests."], "structure": {"cell": {"a": 6.155, "b": 7.005, "c": 12.614, "beta": 95.65}, "sites": [["C", "2a", 0.0079, -0.0226, 0.4447], ["C", "2a", 0.0384, 0.5929, 0.6445], ["C", "2a", 0.0784, 0.3265, 0.2218], ["C", "2a", 0.1258, 0.2023, 0.3175], ["C", "2a", 0.1373, 0.6064, 0.1458], ["C", "2a", 0.2188, 0.9716, 0.4952], ["C", "2a", 0.2381, 0.8051, 0.1605], ["C", "2a", 0.2741, 0.4586, 0.092], ["C", "2a", 0.3379, 0.1944, 0.3676], ["C", "2a", 0.3844, 0.0789, 0.4564], ["C", "2a", 0.408, 0.1862, 0.74], ["C", "2a", 0.4871, 0.7988, 0.1648], ["C", "2a", 0.4818, 0, 0.8894], ["H", "2a", 0.0243, 0.1215, 0.8985], ["H", "2a", 0.0895, 0.8067, 0.8148], ["H", "2a", 0.119, 0.3916, 0.5251], ["H", "2a", 0.2025, 0.599, 0.6849], ["H", "2a", 0.1851, 0.0498, 0.0881], ["H", "2a", 0.193, 0.8623, 0.2363], ["H", "2a", 0.2248, 0.448, 0.0068], ["H", "2a", 0.2531, 0.8843, 0.5657], ["H", "2a", 0.2401, 0.231, 0.7163], ["H", "2a", 0.3863, 0.9023, 0.9336], ["H", "2a", 0.4477, 0.443, 0.8416], ["H", "2a", 0.4623, 0.2799, 0.335], ["H", "2a", 0.451, 0.5731, 0.504], ["H", "2a", 0.4961, 0.6922, 0.3283], ["O", "2a", 0.1151, 0.5197, 0.247], ["O", "2a", 0.1474, 0.9161, 0.0733], ["O", "2a", 0.2261, 0.283, 0.143], ["O", "2a", 0.4038, 0.9943, 0.7796], ["O", "2a", 0.448, 0.1889, 0.9233]], "relaxed_in": "r²SCAN+rVV10", "starting_structure": "a measured one from the Crystallography Open Database"}, "values": {"gap_slope_with_pressure_meV_per_GPa": -104, "gap_slope_with_log_volume_eV": 1.46, "least_direct_gap_slope_with_log_volume_eV": 1.15, "hydrostatic_bulk_modulus_GPa": 14.0}, "ground_state": {"method": "r²SCAN+rVV10", "program": "dft", "energy_above_hull_meV_per_atom": 249, "band_gap_eV": 4.1, "magnetic_order": "none"}, "notes_on_the_results": {"notes": ["With 2% less and more volume (steps of 0.02 in ln V), and the shape and atoms relaxed, the pressure changes by +0.30 and −0.25 GPa, which is a bulk modulus of 14.0 GPa. Each 1% of volume changes a by 0.38%, b by 0.05% and c by 0.57%, and the angles too.", "The r²SCAN+rVV10 gap changes by −29 meV when squeezed and by +29 meV when stretched, so dE/d ln V is 1.46 eV and dE/dP is −104.5 meV per GPa.", "The least direct gap changes by −22 meV when squeezed and by +23 meV when stretched, so its dE/d ln V is 1.15 eV and its dE/dP is −82.0 meV per GPa.", "The remaining notes are on the crystal's structure and ground state.", "Its volume ends 7% smaller than in the measured structure from which it began. The calculation leaves out thermal and zero-point expansion."]}, "run_times": {"this_property": ["r²SCAN+rVV10 relaxation in a fixed cell, 9 runs (64 atoms, 72 k-points): from 50 s (1 step) to 3.5 min (9 steps) on 16 vCPUs (Intel Xeon), summing to 21 min.", "r²SCAN+rVV10 single point with band energies, 3 runs (64 atoms, 24 k-points): from 43 s (bands at 40 k-points) to 52 s (bands at 47 k-points) on 16 vCPUs (Intel Xeon), summing to 2.4 min.", "Together these used 6.2 vCPU-hours."]}}